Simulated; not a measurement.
{"formula": "Ba2GeSe4", "space_group": "P2_1/m", "property": "band gap", "method": {"name": "HSE06, without phonons or spin–orbit coupling, but for the values that name the coupling", "program": "dft", "known_error": "In our tests on 150 semiconductors to which it gave 1 to 4 eV, HSE06 missed the measured gap by 0.3 eV on average, and was up to about 1 eV too narrow in ionic ones."}, "notes": ["In our tests on 16 gaps under 4 eV, HSE06 with the coupling was 0.2 eV narrower than measured on average, and it can be 1 eV narrower in an ionic crystal."], "values": {"band_gap_eV": 2.35, "gap_type": "direct", "valence_top_at": "Γ", "conduction_bottom_at": "Γ", "least_direct_gap_eV": 2.35, "band_gap_with_spin_orbit_eV": 2.29}, "structure": {"cell": {"a": 7.001, "b": 7.081, "c": 9.173, "beta": 109.15}, "sites": [["Ba", "2e", 0.2135, 0.25, 0.0463], ["Ba", "2e", 0.2852, 0.25, 0.577], ["Ge", "2e", 0.7934, 0.25, 0.2111], ["Se", "2e", 0.5866, 0.25, 0.3681], ["Se", "2e", 0.6311, 0.25, 0.9409], ["Se", "4f", 0.0114, 0.5097, 0.2735]], "relaxed_in": "r²SCAN+rVV10", "starting_structure": "a measured one from the Crystallography Open Database"}, "ground_state": {"method": "r²SCAN+rVV10", "program": "dft", "energy_above_hull_meV_per_atom": 0, "band_gap_eV": 1.81, "magnetic_order": "none"}, "notes_on_the_results": {"notes": ["The gap with spin–orbit coupling is HSE06's, less the 0.06 eV that the coupling takes from the gap in r²SCAN on this structure."]}, "run_times": {"this_property": ["HSE06 single point (14 atoms, 24 k-points): 19 s on 16 vCPUs (AMD EPYC).", "r²SCAN single point (14 atoms, 24 k-points): 10 s on 4 vCPUs (AMD EPYC).", "r²SCAN single point (14 atoms, 96 k-points): 13 s on 16 vCPUs (AMD EPYC).", "r²SCAN single point with band energies (14 atoms, 24 k-points, bands at 75 k-points): 16 s on 16 vCPUs (AMD EPYC).", "r²SCAN single point with band energies (14 atoms, 24 k-points, bands at 5 k-points): 8 s on 4 vCPUs (AMD EPYC).", "r²SCAN+SOC single point with band energies (14 atoms, 24 k-points, with a search for the band edges over many further k-points): 20 s on 16 vCPUs (AMD EPYC).", "Together these used 19 vCPU-minutes.", "Of these, the runs added for a study of the band edges with spin–orbit coupling (methods run: r²SCAN, r²SCAN+SOC) used 14 vCPU-minutes.", "A calculation may also rest on runs that weren't added for it."]}}